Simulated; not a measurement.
{"material": "amorphous Sb₂₄As₂₁Ge₁₆Se₃₉", "family": "selector and phase-change alloys", "design": {"base": "Se", "second": "As", "second_percent": 21, "third": "Ge", "third_percent": 16, "fourth": "Sb", "fourth_percent": 24}, "nominal_atomic_percent": {"As": 21.0, "Ge": 16.0, "Sb": 24.0, "Se": 39.0}, "method": "One cell of this glass, which learned potentials quenched from the melt and DFT then relaxed. One cell's values scatter about the glass's. The melts were cooled under a load, which was chosen to bring six trial glasses near their measured densities. So fast a quench leaves more disorder than a real glass has, and the composition may really crystallise or unmix. VASP then calculated the cells in r²SCAN+rVV10 at one k-point, without spin. A cell counts as relaxed if no force is over 0.15 eV/Å. A learned potential proposes how the ions follow a strain or a field, and directions in which it slides are pinned. That can leave one cell's modulus a fifth too high. The moduli are Voigt's averages, an upper bound. Neighbours are counted within 0.4 Å of the sum of their covalent radii but not across four-membered rings, and their means are over the atoms. The mean bond length averages each kind of bond's median. The formation energy is from the elements' crystals and molecules, whose runs had their own cutoff and k-meshes, with no correction. The electrons' responses are plain r²SCAN's. The spectrum is of independent electrons on a finer mesh, with the empty bands raised by HSE06's shift. Tauc's line is fitted where α is 100,000 to 400,000 per cm. The index is at 1550 nm, from that spectrum alone. The index leaves out the defects' absorption, below the Tauc gap or under 0.25 eV in r²SCAN. A nearly gapless cell's index can be a fifth from the others'.", "check_against_measurements": {"summary": "Against measurements on chalcogenide films and glasses, this method's mean error, and its root-mean-square error in a change, were: density 3% low and 4% (32 cases, and 1 with no value); Young's modulus 14% low and 20% (32 cases); index 7% high and 11% (18 cases); dielectric constant κ 4% high and 24% (8 cases, and 2 with no value); Tauc gap 22% low and 29% (27 cases). Over amorphous materials of all sorts, they were 1% high and 2% for 50 bond lengths, and 1% high and 13% for 53 coordination numbers. Between like materials the Tauc gap did no better than predicting no change. There were too few cases to judge dielectric constant κ. No formation energy or thermal conductivity was compared.", "properties": {"density": {"bar": "met", "least_change_taken_as_resolved": "10%"}, "Young's modulus": {"bar": "missed, with an error in a change of 20%, against a bar of 13% and 44% for predicting no change", "least_change_taken_as_resolved": "22%"}, "refractive index": {"bar": "missed, with an error in a change of 11%, against a bar of 3.5% and 22% for predicting no change", "least_change_taken_as_resolved": "13%"}, "mean bond length": {"bar": "missed, with an error in a change of 2.7% among films, against a bar of 2% and 22% for predicting no change", "least_change_taken_as_resolved": "4%"}, "mean coordination number": {"bar": "missed, with an error in a change of 13% (15% among films), against a bar of 10% and 69% for predicting no change", "least_change_taken_as_resolved": "17%"}}, "failed": {"Tauc gap, between like materials": "an error in a change of 29%, against a bar of 9% and 24% for predicting no change"}}, "atoms_in_the_cell": {"As": 21, "Ge": 16, "Sb": 25, "Se": 40}, "density_g_per_cm3": 4.936, "youngs_modulus_gpa": 19.351, "mean_coordination": 2.882, "mean_bond_length_angstrom": 2.567, "formation_energy_ev_per_atom": -0.08, "static_dielectric_constant": 19.726, "refractive_index": 3.4, "tauc_gap_ev": 1.189, "bulk_modulus_gpa": 17.438, "shear_modulus_gpa": 7.357, "electronic_dielectric_constant": 10.588, "hse06_gap_between_levels_at_gamma_ev": 1.298, "failures": [], "structure_from_the_learned_potential": {"cubic_cell_side_angstrom": 14.314, "positions_angstrom": {"As": [[6.784, 6.949, 11.622], [11.707, 3.649, 6.535], [5.564, 2.843, 12.198], [11.515, 6.231, 8.939], [6.076, 10.434, 0.203], [11.488, 6.165, 6.448], [7.288, 7.435, 1.14], [6.744, 10.536, 12.208], [5.196, 10.667, 8.364], [7.292, 13.826, 13.97], [0.102, 10.348, 10.912], [2.416, 11.123, 11.246], [13.266, 4.888, 2.93], [13.375, 13.812, 5.216], [11.182, 2.999, 4.144], [2.931, 11.293, 8.853], [8.416, 5.204, 11.088], [6.122, 5.967, 13.842], [8.561, 12.133, 12.719], [8.42, 8.713, 12.152], [14.125, 3.122, 6.275]], "Ge": [[9.107, 6.062, 8.925], [7.631, 11.621, 4.925], [6.716, 3.672, 10.186], [6.039, 12.915, 8.519], [6.226, 0.509, 11.997], [6.136, 5.567, 6.925], [14.304, 3.594, 10.778], [0.936, 14.297, 11.093], [1.666, 7.343, 3.02], [12.758, 0.422, 10.843], [0.278, 5.15, 5.002], [13.326, 1.784, 4.397], [12.485, 7.093, 2.158], [2.089, 9.21, 7.836], [13.708, 11.645, 8.872], [12.232, 13.132, 13.932]], "Sb": [[8.314, 2.152, 8.633], [11.46, 4.797, 12.931], [13.262, 12.321, 3.009], [2.908, 2.8, 5.971], [4.065, 8.934, 11.16], [10.886, 13.514, 6.118], [1.31, 12.739, 7.194], [8.798, 9.748, 9.673], [0.216, 3.8, 0.822], [0.438, 8.02, 9.584], [0.492, 8.42, 13.869], [7.528, 3.636, 13.868], [9.085, 13.394, 2.131], [1.341, 13.542, 1.83], [5.848, 6.649, 3.324], [9.337, 5.846, 1.801], [6.821, 1.222, 6.294], [4.503, 0.466, 3.812], [4.807, 12.767, 0.085], [6.348, 2.986, 2.191], [9.258, 10.837, 0.646], [4.178, 8.667, 14.107], [2.959, 2.696, 8.886], [11.507, 8.787, 9.827], [4.336, 10.032, 5.385]], "Se": [[0.967, 0.819, 8.584], [8.473, 4.513, 7.191], [5.494, 3.455, 5.642], [11.764, 10.847, 14.151], [12.454, 9.947, 7.686], [11.648, 7.146, 14.187], [7.981, 12.714, 7.048], [1.151, 4.607, 8.993], [2.604, 5.312, 5.363], [7.917, 7.912, 8.084], [14.026, 8.922, 2.246], [6.415, 12.736, 3.182], [4.464, 4.75, 2.191], [11.86, 13.149, 9.244], [3.844, 8.674, 2.948], [10.509, 7.626, 3.327], [13.833, 5.452, 12.182], [1.302, 10.122, 5.809], [2.183, 10.361, 0.019], [4.133, 1.311, 1.423], [7.009, 9.394, 5.052], [12.179, 2.694, 10.162], [8.023, 4.691, 3.694], [4.675, 0.261, 7.521], [2.064, 7.276, 11.529], [9.955, 11.733, 4.171], [4.285, 13.468, 11.89], [2.714, 13.011, 4.145], [1.375, 2.206, 12.076], [11.798, 14.132, 1.784], [9.696, 1.178, 4.887], [10.99, 0.198, 12.514], [0.733, 1.799, 2.683], [13.689, 7.045, 6.077], [1.86, 6.474, 0.659], [12.103, 2.975, 0.286], [0.208, 13.203, 13.599], [4.058, 8.07, 7.106], [7.574, 14.058, 10.109], [5.049, 4.981, 9.086]]}}, "structure_relaxed_by_dft": {"cubic_cell_side_angstrom": 14.433, "positions_angstrom": {"As": [[6.871, 7.04, 11.774], [11.713, 3.787, 6.47], [5.614, 2.976, 12.316], [11.648, 6.219, 9.047], [6.046, 10.488, 0.037], [11.615, 6.318, 6.54], [7.383, 7.505, 1.174], [6.828, 10.671, 12.193], [5.342, 10.87, 8.379], [7.201, 14.003, 14.044], [0.208, 10.426, 10.909], [2.51, 11.216, 11.153], [13.527, 4.944, 3.035], [13.239, 13.999, 5.289], [11.351, 3.251, 4.013], [3.029, 11.416, 8.754], [8.542, 5.351, 11.222], [6.253, 5.988, 14.01], [8.566, 12.3, 12.891], [8.506, 8.817, 12.316], [14.097, 3.146, 6.493]], "Ge": [[9.209, 6.154, 9.015], [7.204, 12.032, 5.416], [6.828, 3.782, 10.323], [6.242, 13.026, 8.786], [6.178, 0.609, 12.075], [6.25, 5.61, 7.021], [0.051, 3.526, 10.885], [0.952, 14.332, 11.279], [1.728, 7.311, 2.98], [12.868, 0.344, 10.984], [0.341, 5.088, 5.177], [13.374, 1.862, 4.505], [12.666, 7.115, 2.213], [2.167, 9.33, 7.741], [13.819, 11.706, 8.92], [12.221, 13.29, 14.122]], "Sb": [[8.426, 2.224, 8.813], [11.677, 4.706, 13.115], [13.262, 12.567, 3.07], [3.15, 2.715, 6.104], [4.025, 8.961, 11.005], [10.6, 14.067, 6.017], [1.25, 12.77, 7.15], [9.016, 9.76, 9.83], [0.391, 3.806, 0.986], [0.491, 8.134, 9.521], [0.47, 8.454, 13.945], [7.603, 3.629, 13.993], [8.729, 13.478, 2.241], [1.263, 13.788, 1.904], [6.003, 6.637, 3.373], [9.409, 5.88, 1.823], [6.943, 1.141, 6.507], [4.763, 0.188, 3.608], [4.809, 12.869, 0.018], [6.3, 2.944, 2.127], [9.152, 10.967, 0.724], [4.173, 8.732, 13.939], [3.058, 2.578, 9.041], [11.69, 8.742, 9.986], [4.497, 10.013, 5.122]], "Se": [[1.141, 0.742, 8.737], [8.549, 4.588, 7.286], [5.676, 3.375, 5.704], [11.667, 11.002, 14.408], [12.572, 9.924, 7.811], [11.819, 7.087, 14.373], [8.305, 12.634, 7.636], [1.292, 4.536, 9.141], [2.686, 5.235, 5.542], [8.051, 8.037, 8.163], [14.209, 8.944, 2.259], [6.158, 12.572, 2.612], [4.519, 4.81, 2.214], [11.962, 13.133, 9.423], [3.927, 8.647, 2.843], [10.674, 7.579, 3.394], [13.975, 5.432, 12.229], [1.143, 10.267, 5.815], [2.206, 10.375, 14.296], [4.142, 1.365, 1.372], [7.064, 9.554, 5.029], [12.376, 2.623, 10.205], [8.07, 4.737, 3.725], [4.81, 0.195, 7.678], [2.036, 7.328, 11.522], [9.633, 12.11, 4.441], [4.269, 13.716, 11.814], [2.761, 13.082, 4.065], [1.376, 2.137, 12.253], [11.763, 14.306, 1.833], [9.572, 1.571, 4.617], [11.067, 0.271, 12.629], [0.789, 1.854, 2.917], [13.857, 7.07, 6.119], [1.889, 6.521, 0.57], [12.424, 2.946, 0.373], [0.083, 13.17, 13.733], [4.07, 8.14, 6.916], [7.684, 14.345, 10.332], [5.166, 5.064, 9.169]]}}, "run_times": ["melt and quench on a learned NEP in LAMMPS, and an anneal on PET-MAD-S 1.6, 6 runs (98 to 102 atoms): 997 to 2,104 s each on 4 vCPUs (AMD EPYC).", "r²SCAN+rVV10 relaxation in VASP, 6 runs (98 to 102 atoms): 772 to 1,161 s each on 16 vCPUs (AMD EPYC, Intel Xeon).", "r²SCAN response to a field in VASP, with no result: 102 s on 16 vCPUs (AMD EPYC).", "r²SCAN+rVV10 elastic constants in VASP, 6 runs (98 to 102 atoms): 649 to 1,489 s each on 16 vCPUs (AMD EPYC, Intel Xeon).", "HSE06 levels in VASP, 4 runs (98 to 102 atoms): 158 to 280 s each on 16 vCPUs (AMD EPYC, Intel Xeon).", "r²SCAN optical spectrum in VASP, 4 runs (98 to 102 atoms): 364 to 783 s each on 16 vCPUs (AMD EPYC, Intel Xeon).", "r²SCAN response to a field in VASP, 3 runs (98 to 102 atoms): 1,506 to 2,687 s each on 16 vCPUs (AMD EPYC).", "r²SCAN+rVV10 force constants in VASP, 3 runs (98 to 102 atoms): 504 to 578 s each on 16 vCPUs (AMD EPYC, Intel Xeon)."]}